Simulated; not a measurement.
{"material": "amorphous SiO₂/largely crystalline HfO₂ with an oxide layer of 75% Na and 25% Tb", "family": "dipole layers between amorphous silica and largely crystalline hafnia", "design": {"dopant": "Na", "codopant": "Tb", "share": 25}, "added_cations_1e14_per_cm2": {"Na": 5.44, "Tb": 1.81}, "method": "Learned potentials made this structure. NEP89 quenched the two films, and PET-MAD relaxed them, and then, with every mass set to 25 u, melted the middle of the stack at 5000 K, held it at 3200 K for 4.5 ps, cooled it to 1400 K in 9 ps and then to 100 K, and relaxed it. r²SCAN in our DFT code at 500 eV (PAW, Γ point, dipole correction) then relaxed it for up to 12 steps, towards 0.12 eV/Å. Atoms tagged 0 stayed where the potentials put them, and those tagged 2 moved as one body. The undoped stacks' and crystalline oxides' values were calculated beforehand in our DFT code, with the same PAW files. A threshold shift is the vacuum step of a blank, which is the same stack with a layer of HfO₂, less this stack's. The learned potential is poor for open 4f shells, so it melted Y in place of Tb, and only the DFT relaxation tells the two apart. There Tb is trivalent, with its 4f electrons held in the core, so their levels are left out of the gap.", "check_against_measurements": "This method missed its check: for six elements, differences between mean shifts were 0.32 V off, where 0.25 was allowed and predicting no change gives 0.44. That supports a large change's direction, and not its size. The other quantities are unchecked. No measured shift was compared for Na. No measured shift was compared for Tb.", "limits": "There is no silicon channel, gate metal or fixed charge, and the layer was put at the interface by hand. The potentials have no explicit long-range electrostatics. PET-MAD's energies favour large dipoles more than r²SCAN's do, so it probably exaggerates differences between layers. The slab's free faces can set its gap. The melt's height is fixed by an assumed volume for each oxide, which the added thickness mostly repeats.", "note": "This is one small glass. Its step scatters from glass to glass by 0.6 to 1.2 V, depending on the layer, so only the mean of many is a prediction. A state's shares are as our DFT code divides it among the atoms, and another division would give other shares.", "caution": "Some of these results are doubtful; see the notes after them.", "zero_of_the_shifts": "The blank only adds HfO₂ to HfO₂, which should shift nothing, yet its vacuum step lies 0.26 ± 0.05 V from that of the stack with no layer, for an unknown cause. So the zero of these shifts is unsure by about that much, and those from the blank were mostly more negative than the measured ones.", "threshold_shift_of_all_cells_V": {"mean": -1.317, "standard_error": 0.083, "cells": 126, "mean_from_the_stack_with_no_layer": -1.059}, "r2SCAN": {"vacuum_step_hafnia_less_silica_eV": -0.624, "slab_gap_eV": 4.131, "highest_filled_state_shares": {"O": 0.93, "Si": 0.0, "Hf": 0.03, "Tb": 0.01, "Na": 0.02}, "lowest_empty_state_shares": {"O": 0.63, "Si": 0.23, "Hf": 0.03, "Tb": 0.03, "Na": 0.07}, "threshold_shift_V": -1.053, "largest_force_left_eV_per_angstrom": 0.057, "dopants": {"Na": {"effective_coordination_number": 4.12, "oxygen_bond_angstrom": 2.365, "share_of_its_oxygens_on_Si": 0.62, "share_of_its_oxygens_on_Hf": 0.46}, "Tb": {"effective_coordination_number": 4.73, "oxygen_bond_angstrom": 2.245, "share_of_its_oxygens_on_Si": 0.5, "share_of_its_oxygens_on_Hf": 0.5}}, "Si_O_Si_bridges": 43, "oxygens_on_one_Si": 10, "O_O_bonds": 0}, "structure_from_the_learned_potentials": {"cell_angstrom": [10.5, 10.5, 28.0], "elements": "O O O O Si O O Si Si Si O O Si O O O O Si Si O O O O O Si Si O Si O O O O O Si Si Si O Si Si Si Si O O O O O O Si O O O O O O O O O O Si Si Si O O Si O O Si O O O Si O O O Hf O O Hf O O O Hf O O Hf O Hf Hf O O O O Hf Hf Hf O O O Hf Hf O O O O O O O Hf Hf Hf Hf O O Hf Hf O O O O Hf O O Hf Hf O Hf O Hf O O O Hf O O O O O O Hf O O O O O O Tb Na O Na O O Na Na Na O O Tb Na", "tags": "01001011111001110110111010011010100000000111001001101010000100000110111021211212122221222112111221122222221111111222111112112112121212122222121111111111111111", "positions_angstrom": [[6.782, 2.084, 7.368], [2.739, 7.345, 10.876], [2.41, 1.189, 8.166], [6.141, 0.869, 5.129], [3.816, 10.294, 14.583], [6.708, 7.78, 6.397], [5.353, 8.133, 10.856], [9.094, 2.266, 10.947], [10.202, 4.332, 9.402], [6.81, 8.437, 11.49], [2.803, 4.606, 15.345], [4.824, 8.987, 5.25], [7.979, 6.825, 6.815], [5.188, 1.714, 12.029], [4.734, 5.788, 10.038], [4.475, 6.39, 12.667], [10.348, 5.186, 8.05], [2.426, 2.386, 9.413], [9.193, 7.218, 9.666], [9.706, 1.882, 7.771], [1.051, 3.349, 9.508], [7.137, 7.866, 12.927], [9.62, 5.646, 10.335], [5.014, 4.557, 7.566], [6.402, 1.059, 11.204], [10.426, 5.354, 6.435], [1.465, 5.712, 5.983], [2.256, 3.965, 13.96], [2.032, 9.282, 9.308], [2.702, 5.34, 8.261], [8.945, 3.363, 9.746], [10.083, 3.88, 5.878], [10.062, 2.787, 12.072], [9.359, 0.531, 8.605], [7.016, 2.098, 5.756], [4.957, 0.007, 5.857], [5.346, 5.989, 5.307], [6.513, 0.741, 8.225], [1.21, 9.049, 7.889], [5.143, 7.518, 5.917], [9.977, 2.309, 6.224], [8.029, 7.855, 10.576], [1.162, 9.078, 12.067], [3.43, 3.274, 12.999], [9.336, 6.486, 5.94], [7.905, 10.429, 8.244], [2.642, 1.668, 10.907], [2.366, 6.455, 7.134], [0.948, 1.643, 5.89], [6.874, 10.089, 11.636], [5.985, 1.138, 9.67], [7.331, 5.355, 7.004], [5.695, 1.495, 19.158], [8.602, 1.874, 5.416], [3.715, 3.375, 9.39], [1.222, 7.476, 7.679], [6.362, 3.542, 5.355], [3.753, 7.246, 6.78], [2.174, 0.802, 6.57], [4.294, 6.914, 11.191], [5.979, 4.816, 6.285], [10.334, 9.829, 8.164], [5.356, 10.391, 7.454], [4.13, 4.898, 8.882], [1.809, 9.721, 6.541], [1.44, 5.085, 13.149], [3.588, 1.825, 12.25], [3.577, 0.885, 5.749], [9.5, 0.866, 10.188], [3.246, 0.598, 13.231], [1.525, 8.464, 10.654], [8.545, 7.534, 8.135], [7.462, 5.5, 21.045], [5.65, 3.994, 18.602], [2.21, 6.62, 21.342], [6.578, 5.485, 14.991], [8.179, 4.258, 17.474], [9.212, 1.368, 21.343], [5.676, 7.14, 19.138], [7.459, 8.027, 20.853], [2.387, 4.062, 18.594], [3.96, 4.036, 22.442], [3.952, 2.779, 20.858], [5.71, 7.992, 22.804], [2.209, 1.371, 21.343], [9.469, 9.037, 17.894], [5.712, 6.618, 21.336], [3.959, 9.285, 22.439], [2.212, 5.186, 22.871], [3.699, 6.643, 17.107], [3.86, 1.738, 17.257], [0.457, 8.026, 20.855], [8.569, 10.314, 16.636], [2.36, 0.263, 17.462], [4.046, 2.945, 18.838], [5.713, 5.184, 22.865], [0.458, 2.777, 20.86], [0.561, 1.278, 17.222], [5.57, 0.529, 17.257], [5.711, 1.369, 21.341], [9.211, 2.741, 22.813], [2.208, 7.993, 22.811], [5.71, 10.433, 22.868], [2.211, 10.435, 22.869], [3.96, 0.254, 21.049], [7.46, 2.776, 20.857], [7.458, 7.031, 16.855], [7.544, 7.886, 18.617], [7.427, 2.894, 18.602], [0.599, 2.717, 18.688], [3.776, 7.875, 18.659], [2.152, 6.694, 19.226], [9.089, 3.784, 14.694], [0.46, 9.282, 22.44], [7.461, 9.281, 22.438], [9.211, 10.431, 22.87], [0.428, 3.862, 17.014], [1.894, 9.124, 18.472], [4.224, 9.618, 17.734], [10.35, 2.511, 15.546], [9.177, 6.8, 19.267], [7.461, 0.252, 21.051], [8.348, 5.464, 15.794], [2.086, 5.397, 17.082], [9.209, 7.99, 22.808], [0.374, 7.763, 18.625], [1.33, 2.656, 14.305], [7.462, 4.035, 22.438], [7.586, 9.386, 15.286], [9.209, 5.184, 22.867], [9.476, 0.791, 15.093], [0.461, 4.033, 22.444], [2.204, 1.524, 19.237], [5.709, 2.744, 22.809], [4.254, 8.784, 14.29], [0.461, 0.25, 21.05], [0.462, 5.499, 21.051], [2.209, 2.743, 22.815], [9.212, 6.618, 21.338], [3.952, 8.029, 20.855], [9.239, 2.008, 19.176], [3.959, 5.502, 21.05], [2.502, 10.348, 15.547], [0.602, 6.668, 16.995], [0.099, 7.88, 10.023], [9.86, 4.921, 12.893], [7.228, 1.001, 14.139], [7.397, 1.541, 16.99], [0.889, 0.708, 12.725], [5.132, 0.548, 15.234], [9.333, 6.406, 14.326], [2.502, 7.41, 13.428], [9.285, 8.53, 13.615], [5.34, 4.543, 13.397], [6.943, 9.671, 17.948], [7.619, 2.042, 11.627], [6.122, 7.714, 14.749], [5.67, 5.575, 17.177]]}, "structure_after_r2SCAN": {"cell_angstrom": [10.5, 10.5, 28.0], "elements": "O O O O Si O O Si Si Si O O Si O O O O Si Si O O O O O Si Si O Si O O O O O Si Si Si O Si Si Si Si O O O O O O Si O O O O O O O O O O Si Si Si O O Si O O Si O O O Si O O O Hf O O Hf O O O Hf O O Hf O Hf Hf O O O O Hf Hf Hf O O O Hf Hf O O O O O O O Hf Hf Hf Hf O O Hf Hf O O O O Hf O O Hf Hf O Hf O Hf O O O Hf O O O O O O Hf O O O O O O Tb Na O Na O O Na Na Na O O Tb Na", "tags": "01001011111001110110111010011010100000000111001001101010000100000110111021211212122221222112111221122222221111111222111112112112121212122222121111111111111111", "positions_angstrom": [[6.782, 2.084, 7.368], [2.75, 7.254, 10.802], [2.41, 1.189, 8.166], [6.141, 0.869, 5.129], [3.324, 10.004, 14.422], [6.708, 7.78, 6.397], [5.336, 8.154, 10.808], [8.946, 2.325, 10.866], [10.156, 4.334, 9.393], [6.79, 8.488, 11.453], [2.384, 4.116, 15.51], [4.824, 8.987, 5.25], [7.979, 6.825, 6.815], [5.033, 1.638, 12.047], [4.79, 5.781, 10.01], [4.516, 6.338, 12.605], [10.348, 5.186, 8.05], [2.384, 2.402, 9.393], [9.176, 7.217, 9.667], [9.706, 1.882, 7.771], [1.008, 3.359, 9.491], [7.04, 7.921, 12.896], [9.537, 5.64, 10.32], [5.014, 4.557, 7.566], [6.275, 1.092, 11.168], [10.426, 5.354, 6.435], [1.465, 5.712, 5.983], [1.94, 3.642, 14.034], [2.047, 9.257, 9.298], [2.702, 5.34, 8.261], [8.86, 3.382, 9.624], [10.083, 3.88, 5.878], [9.908, 2.856, 11.982], [9.359, 0.531, 8.605], [7.016, 2.098, 5.756], [4.957, 0.007, 5.857], [5.346, 5.989, 5.307], [6.513, 0.741, 8.225], [1.21, 9.049, 7.889], [5.143, 7.518, 5.917], [9.977, 2.309, 6.224], [8.03, 7.919, 10.56], [1.16, 8.943, 12.029], [3.186, 3.074, 13.069], [9.336, 6.486, 5.94], [7.905, 10.429, 8.244], [2.538, 1.636, 10.846], [2.366, 6.455, 7.134], [0.948, 1.643, 5.89], [6.817, 10.141, 11.601], [5.876, 1.127, 9.63], [7.331, 5.355, 7.004], [4.963, 1.191, 18.99], [8.602, 1.874, 5.416], [3.683, 3.387, 9.406], [1.222, 7.476, 7.679], [6.362, 3.542, 5.355], [3.753, 7.246, 6.78], [2.174, 0.802, 6.57], [4.315, 6.91, 11.142], [5.979, 4.816, 6.285], [10.334, 9.829, 8.164], [5.356, 10.391, 7.454], [4.13, 4.898, 8.882], [1.809, 9.721, 6.541], [1.217, 4.898, 13.307], [3.405, 1.681, 12.238], [3.577, 0.885, 5.749], [9.431, 0.898, 10.189], [2.974, 0.376, 13.046], [1.536, 8.384, 10.61], [8.545, 7.534, 8.135], [6.728, 5.144, 20.831], [4.93, 3.668, 18.279], [1.476, 6.263, 21.128], [6.267, 5.17, 14.748], [7.651, 3.981, 17.403], [8.478, 1.012, 21.129], [4.969, 6.81, 18.922], [6.726, 7.67, 20.639], [1.641, 3.677, 18.54], [3.226, 3.68, 22.228], [3.218, 2.423, 20.645], [4.976, 7.636, 22.591], [1.476, 1.014, 21.129], [8.839, 8.728, 17.707], [4.978, 6.262, 21.123], [3.226, 8.929, 22.226], [1.479, 4.829, 22.658], [2.958, 6.332, 16.905], [3.166, 1.358, 17.082], [-0.277, 7.67, 20.642], [8.007, 10.209, 16.65], [1.704, -0.114, 17.214], [3.347, 2.602, 18.618], [4.98, 4.828, 22.651], [-0.276, 2.42, 20.646], [-0.155, 0.841, 16.983], [4.94, 0.187, 17.134], [4.977, 1.012, 21.128], [8.477, 2.385, 22.599], [1.474, 7.636, 22.597], [4.976, 10.076, 22.654], [1.478, 10.078, 22.655], [3.226, -0.103, 20.835], [6.726, 2.42, 20.643], [6.782, 6.743, 16.662], [6.82, 7.595, 18.426], [6.732, 2.64, 18.418], [-0.122, 2.286, 18.482], [3.078, 7.535, 18.441], [1.435, 6.314, 18.997], [8.766, 3.662, 14.534], [-0.274, 8.925, 22.226], [6.727, 8.924, 22.224], [8.477, 10.075, 22.656], [-0.16, 3.428, 16.818], [1.219, 8.73, 18.196], [3.578, 9.264, 17.534], [9.867, 2.191, 15.264], [8.433, 6.486, 19.068], [6.727, -0.105, 20.837], [7.949, 5.237, 15.744], [1.386, 5.043, 17.07], [8.476, 7.633, 22.594], [-0.354, 7.416, 18.439], [0.973, 2.32, 14.162], [6.728, 3.678, 22.224], [6.984, 9.215, 15.378], [8.476, 4.827, 22.653], [8.813, 0.559, 14.901], [-0.273, 3.677, 22.23], [1.474, 1.111, 19.011], [4.976, 2.388, 22.596], [3.841, 8.516, 14.163], [-0.273, -0.106, 20.836], [-0.271, 5.142, 20.837], [1.475, 2.387, 22.601], [8.479, 6.261, 21.124], [3.218, 7.672, 20.641], [8.509, 1.544, 18.937], [3.226, 5.146, 20.836], [1.927, 10.014, 15.276], [-0.236, 6.169, 16.889], [0.115, 7.822, 9.957], [9.619, 4.947, 12.897], [6.584, 0.609, 14.118], [6.674, 1.342, 16.826], [0.666, 0.574, 12.409], [4.554, 0.306, 15.132], [8.936, 6.322, 14.364], [2.277, 7.113, 13.324], [8.925, 8.556, 14.029], [5.2, 4.262, 13.051], [6.366, 9.473, 17.958], [7.445, 2.153, 11.485], [5.751, 7.406, 14.514], [4.944, 5.2, 16.746]]}, "notes_on_the_results": {"known_limit": "Where our DFT code holds a lanthanide's 4f shell in the core, it uses pslibrary's PAW files with an added f projector. That projector was set by agreement with VASP, so a repeat in VASP isn't wholly independent. "}, "run_times": ["melt and quench of 2 cells with the learned potential PET-MAD, 64 runs (158 atoms): 2,491 to 6,196 s each on 4 vCPUs (AMD EPYC, Intel Xeon).", "r²SCAN relaxation in our DFT code, 127 runs (158 atoms): 100 to 1,220 s each on 16 vCPUs (AMD EPYC, Intel Xeon).", "HSE06 single point in our DFT code, 4 runs (158 atoms): 748 to 918 s each on 16 vCPUs (Intel Xeon)."]}